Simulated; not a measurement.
{"formula": "Mn5Si3O12", "space_group": "I4_1/a", "property": "relaxed structure and ground state", "method": {"name": "r²SCAN+rVV10", "program": "dft", "in_general": "The crystal is relaxed with density functional theory in a plane-wave PAW code, using r²SCAN+rVV10, with spin. That is r²SCAN, a meta-GGA functional, with the nonlocal rVV10 term for dispersion forces. DFT starts from a learned potential's guess (PET-MAD or PET-OMat) where that lies near the starting structure, and from the starting structure too where the guess goes far. A few collinear magnetic orders are tried wherever a moment survives, and the relaxation keeps the starting symmetry unless such an order lowers it. All this is at 0 K, for perfectly ordered crystals, without zero-point energy, spin–orbit coupling or a Hubbard U."}, "caution": "Some of these results are doubtful; see the notes after them.", "structure": {"origin_choice": 2, "cell": {"a": 11.743, "c": 11.826}, "sites": [["Mn", "8c", 0, 0, 0], ["Mn", "8d", 0, 0, 0.5], ["Mn", "8e", 0, 0.25, 0.3722], ["Mn", "16f", 0.1261, 0.0021, 0.7513], ["Si", "4a", 0, 0.25, 0.125], ["Si", "4b", 0, 0.25, 0.625], ["Si", "16f", 0.1244, 0.4957, 0.7596], ["O", "16f", 0.035, 0.051, 0.3303], ["O", "16f", 0.0355, 0.4417, 0.8533], ["O", "16f", 0.0469, 0.1524, 0.0384], ["O", "16f", 0.0538, 0.3429, 0.5351], ["O", "16f", 0.1479, 0.0411, 0.5455], ["O", "16f", 0.1679, 0.4686, 0.0632]], "relaxed_in": "r²SCAN+rVV10", "starting_structure": "a measured one from the Crystallography Open Database", "before_relaxation": {"space_group": "Ia-3d", "cell": {"a": 11.801}, "sites": [["Mn", "16a", 0, 0, 0], ["Mn", "24c", 0.125, 0, 0.25], ["Si", "24d", 0.375, 0, 0.25], ["O", "96h", 0.0362, 0.0516, 0.6569]]}}, "values": {"volume_Å3_per_atom": 10.19, "density_g_per_cm3": 4.49, "formation_energy_eV_per_atom": -2.485, "cohesive_energy_eV_per_atom": 5.78, "band_gap_eV": 0.97, "least_direct_gap_eV": 0.97, "magnetic_order": "ferromagnetic", "net_spin_moment_μB_per_formula_unit": 23.0, "largest_atomic_spin_moment_μB": 4.36}, "measured": ["Measured at 298 K, in space group Ia-3d: a = 11.801 Å (Arlt et al., Physics and Chemistry of Minerals, 1998; COD 9006585). That crystal was made under high pressure. The relaxed volume is 0.8% smaller. The relaxed crystal is less symmetric than the measured one: its cell's shape differs by strains of up to 0.5%, and its atoms are displaced by up to 0.20 Å."], "notes_on_the_results": {"notes": ["Relaxed Mn₅Si₃O₁₂: space group I4_1/a, 80 atoms in the primitive cell, 10.19 Å³ per atom, 4.49 g/cm³", "The crystal began in space group Ia-3d with 80 atoms in the primitive cell, and lost some of that symmetry.", "Neighbours: Mn1 and Mn2 have 6 O at 1.88 to 2.14 Å [MnO₆ octahedron, uneven bonds, angles 87 to 93°]. Mn3 and Mn4 have 8 O at 2.21 to 2.49 Å. Si1, Si2 and Si3 have 4 O at 1.63 to 1.65 Å [SiO₄ tetrahedron, angles 100 to 116°]. O1 and O6 have 1 Si at 1.63 Å and 3 Mn at 2.13 to 2.42 Å. O2, O3, O4 and O5 have 1 Si at 1.63 to 1.65 Å and 3 Mn (1 at 1.88 to 1.99 and 2 at 2.29 to 2.49 Å). The shortest Mn–Si distance is 2.92 Å, Mn–Mn 3.25 Å and Si–Si 3.59 Å.", "Formation energy: −2.485 eV per atom, from antiferromagnetic δ-Mn (space group Im-3m, lower in r²SCAN+rVV10 than its usual form), Si (space group Fd-3m) and O₂ molecules.", "Magnetism: undecided, since an order that lay near or below parallel spins in rougher runs has no final run on this structure. The results here are for the lowest that has one, which is ferromagnetic, with a net moment of 23.00 μB per formula unit (μ₀M = 1.315 T). The moments within atomic spheres, whose radii are about 0.4 of each atom's shortest bond and so grow with it, are Mn2 3.28, Mn1 3.30, Mn4 4.29, Mn3 4.36, O6 0.10, O4 0.06, O5 0.04, O3 0.05, O2 0.05, O1 0.09 μB.", "This is the lowest state found from 79 collinear starts. On the structure to which parallel spins first relaxed, rougher runs with fewer k-points give the states these energies in meV per Mn, by the share of Mn–Mn pairs that are opposed: 1/4 at 3.29 Å, half at 3.60 Å and 7/12 at 5.30 Å, −3.4; 1/3 at 3.29 Å, 2/3 at 3.60 Å and 2/3 at 5.30 Å, −3.2; 1/3 at 3.29 Å, 7/12 at 3.60 Å and half at 5.30 Å, −2.9; 1/4 at 3.29 Å, half at 3.60 Å and 3/4 at 5.30 Å, −2.8; parallel, 0; all at 3.29 Å, none at 3.60 Å and all at 5.30 Å, +7.2. With each relaxed and with the full k-points, the best other state (half at 3.29 Å, 2/3 at 3.60 Å and half at 5.30 Å) lies 1.8 meV per Mn higher. The list leaves out further states, from −2.8 up. In the list, the states at 0 and +7.2 are metals.", "Parallel spins gain 88 meV per Mn by a distortion that changes the crystal's symmetry, to which an opposed order led.", "Another order, which lay 3.4 meV per Mn below parallel spins in the rougher runs, has no final run on this state's structure. So their lead may be smaller, and none is counted.", "Band gap (r²SCAN+rVV10): 0.97 eV, direct, at Γ. Both edges belong to the majority spin."], "on_the_method": {"caveats": ["Another order, which lay 3.4 meV per Mn below parallel spins in the rougher runs, has no final run on this state's structure. So their lead may be smaller, and none is counted."]}}, "run_times": {"this_calculation": ["The learned potential PET-OMat, first guess at the structure, which DFT may not use (80 atoms): 8 s on 4 vCPUs (Intel Xeon).", "r²SCAN+rVV10 single point, 93 runs (spin-polarised): from 17 s to 6.1 min (both of those: 80 atoms, 3×3×3 k-mesh, light settings) on 16 vCPUs, summing to 2.5 h.", "r²SCAN+rVV10 relaxation, 10 runs (spin-polarised): from 61 s (80 atoms, 4×4×4 k-mesh, 6 steps) to 19 min (160 atoms, 16 k-points, 12 steps) on 16 vCPUs (AMD EPYC), summing to 60 min.", "r²SCAN+rVV10 single point with band energies, 2 runs (80 atoms, 4×4×4 k-mesh, spin-polarised): 42 s (bands at 3 k-points) and 1.8 min (bands at 44 k-points) on 16 vCPUs (AMD EPYC).", "Together these used 56 vCPU-hours."]}}